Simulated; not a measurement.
{"formula": "Ba3Pd2Bi4", "space_group": "C2/m", "property": "Bader charges", "method": {"name": "r²SCAN+rVV10, with Bader's analysis of the density", "program": "our DFT code", "known_error": "In our tests on over 100 crystals, our DFT code's and VASP's mean charges of an element differed by 0.01 e in the median, and by about 0.3 e at most, in perchlorates, where our DFT code's match a calculation with all the electrons."}, "notes": ["A Bader charge is not an oxidation state: in a salt it's usually smaller, and in an alloy it also counts how the atoms share the space.", "Our own script averages the atoms' charges, and gives any maximum of the density on a bond between two like atoms of a non-metal or metalloid to those atoms.", "Electrons between the atoms, as in an electride, count as an atom's unless the density has a maximum there.", "The values leave out spin–orbit coupling."], "structure": {"cell": {"a": 12.981, "b": 4.968, "c": 9.43, "beta": 98.44}, "sites": [["Ba", "2a", 0, 0, 0], ["Ba", "4i", 0.3479, 0, 0.3399], ["Pd", "4i", 0.4116, 0, 0.7221], ["Bi", "4i", 0.0792, 0, 0.388], ["Bi", "4i", 0.2775, 0, 0.9131]], "relaxed_in": "r²SCAN+rVV10", "starting_structure": "a calculated one from the Alexandria database"}, "values": {"mean_charges_e": {"Ba": 1.29, "Pd": -0.74, "Bi": -0.6}, "mean_basin_volumes_Å3": {"Ba": 29.2, "Pd": 28.2, "Bi": 39.2}}, "ground_state": {"method": "r²SCAN+rVV10", "program": "our DFT code", "energy_above_hull_meV_per_atom": 31, "magnetic_order": "none"}, "run_times": {"this_property": ["Our DFT code, r²SCAN+rVV10 single point with Bader charges (9 atoms, 300 k-points): 18 s on 16 vCPUs (AMD EPYC)."]}}